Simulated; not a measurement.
{"formula": "GaGeSe", "space_group": "R-3m", "property": "dielectric response", "method": {"name": "r²SCAN perturbation theory for the field, and r²SCAN+rVV10 finite displacements for the vibrations, at 0 K", "program": "dft", "known_error": "In our tests against measurements, in r²SCAN, electronic permittivities of main-group and closed-shell compounds were typically 4% too high (65 crystals), and static ones under 20 were 4% off (85, mostly measured at room temperature)."}, "notes": ["In our tests on crystals that have gaps under 1.5 eV and no Pb or Bi, the electronic permittivity was up to 40% off.", "The indices and the reflectance, at normal incidence, hold well below the gap and above the vibrations, and the polarisability is by Clausius and Mossotti's relation. A single permittivity is a mean over directions, and the single index and the reflectance follow from the mean electronic permittivity. The principal indices are listed lowest first, and the birefringence is their spread.", "Tensors have x along a and y in the plane of a and b, and a Born tensor is that of the atom at its site's listed position, with a row for each direction of the field.", "The listed frequencies are harmonic, at Γ and transverse, with each degenerate set given once. Stability away from Γ wasn't calculated."], "caution": "Some of these results are doubtful; see the notes after them.", "structure": {"cell": {"a": 3.865, "c": 33.489}, "sites": [["Ga", "6c", 0, 0, 0.2519], ["Ge", "6c", 0, 0, 0.1796], ["Se", "6c", 0, 0, 0.382]], "relaxed_in": "r²SCAN+rVV10", "starting_structure": "a calculated one, made by putting other elements into a structure from the Materials Project or the Crystallography Open Database and relaxing it with the learned potential PET-OMat"}, "values": {"static_permittivity": 10.8, "electronic_permittivity": 8.83, "ionic_permittivity": 2.0, "refractive_index": 2.97, "principal_refractive_indices": [2.764, 3.069, 3.069], "birefringence": 0.305, "reflectance_below_the_gap": 0.246, "electronic_polarisability_Å3_per_formula_unit": 12.5, "static_permittivity_tensor": [[12.2, 0, 0], [0, 12.2, 0], [0, 0, 8.03]], "electronic_permittivity_tensor": [[9.42, 0, 0], [0, 9.42, 0], [0, 0, 7.64]], "born_charges_e": [{"site": "Ga", "mean": 2.05, "tensor": [[2.43, 0, 0], [0, 2.43, 0], [0, 0, 1.27]]}, {"site": "Ge", "mean": -0.07, "tensor": [[0.03, 0, 0], [0, 0.03, 0], [0, 0, -0.29]]}, {"site": "Se", "mean": -1.97, "tensor": [[-2.47, 0, 0], [0, -2.47, 0], [0, 0, -0.98]]}], "infrared_active_frequencies_cm-1": [63, 164, 199, 281], "permittivity_that_each_adds": [0.0, 0.04, 1.86, 0.09], "other_optical_frequencies_cm-1": [49, 98, 199, 234, 307, 308], "highest_polar_longitudinal_frequency_cm-1": 286}, "ground_state": {"method": "r²SCAN+rVV10", "program": "dft", "energy_above_hull_meV_per_atom": 8, "magnetic_order": "none"}, "notes_on_the_results": {"notes": ["The least direct gap is only 0.64 eV in r²SCAN+rVV10, whose gaps are usually too narrow, so the electronic permittivity and the figures that grow with it may be too large. In our tests r²SCAN's ε∞ was 7% above measurement in GaAs, but 29% in Cu₂O, whose band edge has d states.", "Of the 2.00 that the ions add to the mean permittivity, 1.86 comes from the vibration at 199 cm⁻¹ (kinetic energy 53% Ga and 47% Se). The polar vibrations' mean frequency, weighted by what each adds and taken over inverse squares, is 201 cm⁻¹.", "The lowest optical vibration's kinetic energy is 52% Se and 47% Ga, and the highest one's 60% Ge and 35% Ga.", "The structure's symmetry forbids piezoelectricity.", "The remaining notes are on the crystal's structure and ground state.", "At its size, the gap in r²SCAN+rVV10 is typically 20 to 40% too narrow, by our tests, and can be under half the real one."]}, "run_times": {"this_property": ["r²SCAN+rVV10 finite-difference Γ-point phonons with their ground state (6 atoms, 338 k-points): 27 s on 16 vCPUs (AMD EPYC).", "r²SCAN DFPT permittivity and Born charges with their ground state (6 atoms, 338 k-points, further k-points of its own for the field's response): 2.3 min on 4 vCPUs (Intel Xeon Platinum 8488C).", "Together these used 16 vCPU-minutes."]}}